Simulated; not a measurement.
{"formula": "GaSb", "space_group": "P6_3mc", "property": "point defect", "of": {"defect": "Zn on Ga's site"}, "method": {"name": "HSE06 supercell at one k-point, with the atoms held where r²SCAN+rVV10 left them after a search in PBEsol, and corrected for its size", "program": "VASP 6.6.1, with our DFT code for the band gap and the permittivities, and pydefect 0.10.1 for the correction"}, "notes": ["Only the nearest neighbours are listed, so longer bonds may be left out.", "A shallow level's depth isn't the hybrid's own, since the model takes its mass and permittivity from the study in r²SCAN.", "The remaining notes are on the crystal's structure and ground state.", "The ground state's two gaps alone don't show whether spin–orbit coupling has inverted the bands.", "With spin–orbit coupling a gap in r²SCAN+rVV10 is usually too narrow, unless the bands are inverted, so it needn't be nearer the real one than the gap without."], "caution": "Some of these results are doubtful; see the notes after them.", "values": {"host_band_gap_eV": 0.74, "stable_charges": [0, -1], "transition_levels": [{"charges": "0/-1", "above_valence_band_eV": 0.02, "below_conduction_band_eV": 0.72, "kind": "shallow acceptor"}]}, "measured": ["Measured on GaSb (F-43m): defect level above the valence band 0.037 eV (for Zn, acceptor).", "Measured on GaSb (F-43m): defect level above the valence band 0.024 eV (for Zn, acceptor)."], "structure": {"cell": {"a": 4.301, "c": 7.094}, "sites": [["Ga", "2b", "1/3", "2/3", 0], ["Sb", "2b", "1/3", "2/3", 0.3737]], "relaxed_in": "r²SCAN+rVV10", "starting_structure": "a calculated one from the Materials Project"}, "ground_state": {"method": "r²SCAN+rVV10", "program": "our DFT code", "energy_above_hull_meV_per_atom": 12, "magnetic_order": "none"}, "notes_on_the_results": {"notes": ["Charges from +1 to −1 were calculated, in a supercell of 48 atoms whose images lie 11.2 Å apart. There, at one mean-value k-point, away from Γ, VASP relaxed eight defect structures with PBEsol, and then, with r²SCAN+rVV10, the best at each charge that the defect held. A relaxation stops, often at its first step in the second functional, once it is predicted to gain under 4 meV more in the first or 8 meV in the second, and that gain is counted. One that runs out of steps may have up to 50 meV left. The size correction (after Kumagai and Oba) uses a static permittivity of 14.8 to 15.3 by axis. Across a direct gap of only 0.45 eV that permittivity may be too large, and so the correction too small.", "VASP then ran HSE06 on two of the defect's structures and on the perfect cell, with the atoms held. Those are the states that were stable in r²SCAN or might become so, and the hybrid hasn't tested any other charge. The valence-band top is the perfect cell's highest level, moved by r²SCAN's step from its k-point to the true top, and the gap of 0.7 eV is HSE06's by our DFT code. These values leave out spin–orbit coupling, which narrows the ground state's gap by 0.23 eV.", "As the Fermi level rises through the gap, the defect's charge goes from 0 to −1. (0/−1) is shallow: no deeper state of its hole was found, and a hydrogen-like model with a calculated band mass of 0.36 free-electron masses binds it by roughly 0.022 eV. No positive state was found to be stable in the gap.", "Counting from the valence-band top, the study from r²SCAN+rVV10's energies, in the same gap, has (0/−1) shallow, about 0.022 eV from the valence-band top by a hydrogen-like model.", "At a charge of −1, it has 4 Sb at 2.60 Å, where Ga had 4 Sb at 2.64 Å.", "In HSE06 some of the charge is in a band at a charge of 0, so that state is left out.", "These further numbers aren't settled. A state at a charge of 0 isn't counted, since some of the charge is in a band. If it is counted, then by HSE06's own states, at 0 and −1, (0/−1) lies 0.12 eV inside the valence band. The energy of so spread a hole depends on the cell. At its one k-point, the perfect crystal's highest filled level lies 0.42 eV below the valence-band top, and the hole gains up to 0.10 eV by exchange with itself.", "The remaining notes are on the crystal's structure and ground state.", "The crystal lies 12 meV per atom above another structure of this formula, one from the Materials Project in space group F-43m.", "In r²SCAN+rVV10, a gap as narrow as this crystal's is often half the real one, or less."], "on_the_method": {"known_error": "Only two deep acceptors' levels were checked, which were 0.06 and 0.13 eV deeper than measured."}}, "run_times": {"this_property": ["Our DFT code, r²SCAN single point, 2 runs (4 atoms): 6 s (108 k-points) and 9 s (486 k-points) on 4 vCPUs.", "Our DFT code, r²SCAN single point with band energies, 2 runs (4 atoms, 245 k-points): 7 s (bands at 15 k-points) and 12 s (bands at 112 k-points) on 4 vCPUs (Intel Xeon).", "Our DFT code, HSE06 single point with band energies (4 atoms, 196 k-points, bands at 2 k-points): 27 s on 16 vCPUs (AMD EPYC).", "Our DFT code, r²SCAN single point with band energies (4 atoms, 196 k-points, bands at 4 k-points): 6 s on 4 vCPUs (AMD EPYC).", "Our DFT code, r²SCAN DFPT Γ-point phonons, permittivity and Born charges with their ground state (4 atoms, 486 k-points, 1,568-point k-mesh for the density and further k-points of its own for the field's response): 68 s on 16 vCPUs (AMD EPYC).", "pydefect, finite-size charge corrections, 8 runs: 2 to 3 s each on 4 vCPUs (AMD EPYC), summing to 18 s.", "Its runs, timed or not, include those on the perfect crystal, and the semilocal search for the defect's structures."]}}